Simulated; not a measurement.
{"material": "amorphous Nb₀.₈B₀.₂O₂.₃ on GaN", "family": "amorphous insulators on GaN and silicon carbide", "design": {"channel": "GaN", "host": "Nb", "guest": "B", "share": 0.2, "nitrogen": 0}, "what": "one periodic stack of amorphous Nb₀.₈B₀.₂O₂.₃ and GaN(0001), with two interfaces", "formula": "Ga120Nb27B7H18N120O87", "method": "Quenched from the melt with the learned potential PET-MAD, and partly relaxed in r²SCAN with the channel's inner planes held. The barriers use this stack's line-up, HSE06 edges for the channel, and dielectric-dependent PBE0 edges for the vibrating glass. The channel is two mirrored halves, whose backs are capped with hydrogen and face each other across a gap.", "check_against_measurements": {"summary": "Barriers for holes were compared with 18 photoemission values from three groups, mostly of simple oxides on GaN. A change of insulator within one group's values was 0.63 eV off, against 1.03 eV for predicting no change, but among the metal oxides alone it was hardly better than predicting no change. Barriers for electrons failed the same check (1.6 eV off, no better than no change), and oxynitrides, the interface's own dipole and the other properties are unchecked.", "properties": {"barrier for holes": {"bar": "missed, with an error in a change of 0.63 eV, where 0.5 was allowed and predicting no change gives 1.03", "least_change_taken_as_resolved": "0.65 eV"}}, "failed": {"barrier for electrons": "an error in a change of 1.63 eV, against a bar of 0.50 and 1.60 for predicting no change"}}, "known_limit": "Against 12 measured cases on GaN and SiC, ten of this method's conduction edges were within about 0.8 eV, as often high as low. MgO's was about 3 eV too low, and that of an oxide of Al and Ti 1.5 eV too high. So a change in the barrier for electrons between insulators was no better than predicting none.", "caveats": ["By our own rule, a cell is partly crystallised if its cations' strongest Bragg peak is over half a perfect crystal's. Glassy ones have 0.15 to 0.4 of it, and some lie between.", "The hybrid's gaps of these glasses can miss those of real films by about 2 eV either way. Silica's is 9.9 eV against a measured 8.9 (Afanas'ev and Stesmans, 2000), and MgO's barriers on GaN are 2.3 eV for holes and 0.1 for electrons, against a measured 1.2 and 2.8 (Supardan and colleagues, 2019)."], "quench_ps": 13.8, "partly_crystallised": false, "strongest_bragg_peak_of_the_cations": 0.194, "barriers_ev": {"electrons": 0.779, "holes": 1.194}, "r2scan_gap_at_one_k_point_ev": 2.419, "largest_force_left_ev_angstrom": 0.152, "structure_from_learned_potential": {"lattice_angstrom": [[9.567, 5.524, 0.0], [-9.567, 5.524, 0.0], [0.0, 0.0, 49.53]], "sites_fractional": [["Ga", 0.9995, 0.5016, 0.5666], ["Ga", 0.1645, 0.8368, 0.5657], ["Ga", 0.0025, 0.0044, 0.5657], ["Ga", 0.1612, 0.3315, 0.5678], ["Ga", 0.3318, 0.6704, 0.5647], ["Ga", 0.3317, 0.1713, 0.5653], ["Ga", 0.4995, 0.5039, 0.565], ["Ga", 0.6656, 0.8387, 0.5676], ["Ga", 0.4941, 0.0026, 0.5682], ["Ga", 0.662, 0.3323, 0.5658], ["Ga", 0.8331, 0.6734, 0.5653], ["Ga", 0.8344, 0.174, 0.5649], ["N", 0.1638, 0.6693, 0.5528], ["N", 0.33, 0.0033, 0.5533], ["N", 0.1655, 0.171, 0.5527], ["N", 0.3293, 0.5001, 0.5545], ["N", 0.4995, 0.8385, 0.554], ["N", 0.499, 0.337, 0.5523], ["N", 0.665, 0.6727, 0.5534], ["N", 0.8339, 0.0045, 0.5543], ["N", 0.6627, 0.1658, 0.5538], ["N", 0.8312, 0.502, 0.5548], ["N", 0.0002, 0.8376, 0.5523], ["N", 0.0026, 0.3392, 0.5525], ["Ga", 0.1658, 0.6669, 0.5138], ["Ga", 0.333, 0.0003, 0.5141], ["Ga", 0.1665, 0.1674, 0.5139], ["Ga", 0.332, 0.4991, 0.5144], ["Ga", 0.5005, 0.8348, 0.5144], ["Ga", 0.4998, 0.3336, 0.5136], ["Ga", 0.6665, 0.6679, 0.514], ["Ga", 0.8336, 0.0003, 0.5144], ["Ga", 0.6655, 0.1659, 0.5143], ["Ga", 0.8334, 0.5002, 0.5145], ["Ga", 0.0007, 0.8342, 0.5136], ["Ga", 0.0013, 0.3345, 0.5137], ["N", 0.0, 0.5, 0.5011], ["N", 0.1667, 0.8333, 0.5011], ["N", 0.0, 0.0, 0.5011], ["N", 0.1667, 0.3333, 0.5011], ["N", 0.3333, 0.6667, 0.5011], ["N", 0.3333, 0.1667, 0.5011], ["N", 0.5, 0.5, 0.5011], ["N", 0.6667, 0.8333, 0.5011], ["N", 0.5, 0.0, 0.5011], ["N", 0.6667, 0.3333, 0.5011], ["N", 0.8333, 0.6667, 0.5011], ["N", 0.8333, 0.1667, 0.5011], ["Ga", 0.0, 0.5, 0.4616], ["Ga", 0.1667, 0.8333, 0.4616], ["Ga", 0.0, 0.0, 0.4616], ["Ga", 0.1667, 0.3333, 0.4616], ["Ga", 0.3333, 0.6667, 0.4616], ["Ga", 0.3333, 0.1667, 0.4616], ["Ga", 0.5, 0.5, 0.4616], ["Ga", 0.6667, 0.8333, 0.4616], ["Ga", 0.5, 0.0, 0.4616], ["Ga", 0.6667, 0.3333, 0.4616], ["Ga", 0.8333, 0.6667, 0.4616], ["Ga", 0.8333, 0.1667, 0.4616], ["N", 0.1667, 0.6667, 0.4487], ["N", 0.3333, 1.0, 0.4487], ["N", 0.1667, 0.1667, 0.4487], ["N", 0.3333, 0.5, 0.4487], ["N", 0.5, 0.8333, 0.4487], ["N", 0.5, 0.3333, 0.4487], ["N", 0.6667, 0.6667, 0.4487], ["N", 0.8333, 1.0, 0.4487], ["N", 0.6667, 0.1667, 0.4487], ["N", 0.8333, 0.5, 0.4487], ["N", 0.0, 0.8333, 0.4487], ["N", 1.0, 0.3333, 0.4487], ["Ga", 0.1667, 0.6667, 0.4092], ["Ga", 0.3333, 1.0, 0.4092], ["Ga", 0.1667, 0.1667, 0.4092], ["Ga", 0.3333, 0.5, 0.4092], ["Ga", 0.5, 0.8333, 0.4092], ["Ga", 0.5, 0.3333, 0.4092], ["Ga", 0.6667, 0.6667, 0.4092], ["Ga", 0.8333, 1.0, 0.4092], ["Ga", 0.6667, 0.1667, 0.4092], ["Ga", 0.8333, 0.5, 0.4092], ["Ga", 0.0, 0.8333, 0.4092], ["Ga", 1.0, 0.3333, 0.4092], ["N", 0.0, 0.5, 0.3962], ["N", 0.1667, 0.8333, 0.3962], ["N", 0.0, 0.0, 0.3962], ["N", 0.1667, 0.3333, 0.3962], ["N", 0.3333, 0.6667, 0.3962], ["N", 0.3333, 0.1667, 0.3962], ["N", 0.5, 0.5, 0.3962], ["N", 0.6667, 0.8333, 0.3962], ["N", 0.5, 0.0, 0.3962], ["N", 0.6667, 0.3333, 0.3962], ["N", 0.8333, 0.6667, 0.3962], ["N", 0.8333, 0.1667, 0.3962], ["Ga", 0.0, 0.5, 0.3567], ["Ga", 0.1667, 0.8333, 0.3567], ["Ga", 0.0, 0.0, 0.3567], ["Ga", 0.1667, 0.3333, 0.3567], ["Ga", 0.3333, 0.6667, 0.3567], ["Ga", 0.3333, 0.1667, 0.3567], ["Ga", 0.5, 0.5, 0.3567], ["Ga", 0.6667, 0.8333, 0.3567], ["Ga", 0.5, 0.0, 0.3567], ["Ga", 0.6667, 0.3333, 0.3567], ["Ga", 0.8333, 0.6667, 0.3567], ["Ga", 0.8333, 0.1667, 0.3567], ["N", 0.1667, 0.6667, 0.3438], ["N", 0.3333, 1.0, 0.3438], ["N", 0.1667, 0.1667, 0.3438], ["N", 0.3333, 0.5, 0.3438], ["N", 0.5, 0.8333, 0.3438], ["N", 0.5, 0.3333, 0.3438], ["N", 0.6667, 0.6667, 0.3438], ["N", 0.8333, 1.0, 0.3438], ["N", 0.6667, 0.1667, 0.3438], ["N", 0.8333, 0.5, 0.3438], ["N", 0.0, 0.8333, 0.3438], ["N", 1.0, 0.3333, 0.3438], ["H", 0.3333, 1.0, 0.3232], ["H", 0.1667, 0.1667, 0.3232], ["H", 0.3333, 0.5, 0.3232], ["H", 0.5, 0.8333, 0.3232], ["H", 0.6667, 0.6667, 0.3232], ["H", 0.6667, 0.1667, 0.3232], ["H", 0.8333, 0.5, 0.3232], ["H", 0.0, 0.8333, 0.3232], ["H", 1.0, 0.3333, 0.3232], ["Ga", 0.9986, 0.5007, 0.0011], ["Ga", 0.1629, 0.8383, 0.0007], ["Ga", 0.9941, 0.0026, 0.0009], ["Ga", 0.1681, 0.3384, 0.9996], ["Ga", 0.3336, 0.6711, 0.0002], ["Ga", 0.3271, 0.1661, 0.9994], ["Ga", 0.4997, 0.508, 0.9992], ["Ga", 0.6684, 0.8379, 0.0027], ["Ga", 0.5013, 0.0046, 0.9994], ["Ga", 0.6676, 0.3373, 0.0005], ["Ga", 0.8292, 0.6623, 0.9994], ["Ga", 0.8344, 0.1728, 0.0019], ["N", 0.1655, 0.671, 0.0132], ["N", 0.3334, 0.0024, 0.0123], ["N", 0.1636, 0.1695, 0.013], ["N", 0.3339, 0.5055, 0.013], ["N", 0.4991, 0.8381, 0.0129], ["N", 0.4967, 0.3357, 0.011], ["N", 0.6675, 0.6693, 0.0134], ["N", 0.8336, 0.0076, 0.0147], ["N", 0.6648, 0.1703, 0.0135], ["N", 0.8328, 0.4999, 0.0139], ["N", 0.9937, 0.8333, 0.0125], ["N", 0.0028, 0.3376, 0.0134], ["Ga", 0.1667, 0.6672, 0.0524], ["Ga", 0.3337, 0.0004, 0.0521], ["Ga", 0.1663, 0.1674, 0.0523], ["Ga", 0.3336, 0.5008, 0.0522], ["Ga", 0.4994, 0.834, 0.0524], ["Ga", 0.4993, 0.3337, 0.0516], ["Ga", 0.6669, 0.6664, 0.0525], ["Ga", 0.834, 0.0013, 0.0533], ["Ga", 0.6663, 0.167, 0.0526], ["Ga", 0.8335, 0.5001, 0.0528], ["Ga", 0.9987, 0.8328, 0.0522], ["Ga", 0.0011, 0.3341, 0.0526], ["N", 0.0, 0.5, 0.0654], ["N", 0.1667, 0.8333, 0.0654], ["N", 0.0, 0.0, 0.0654], ["N", 0.1667, 0.3333, 0.0654], ["N", 0.3333, 0.6667, 0.0654], ["N", 0.3333, 0.1667, 0.0654], ["N", 0.5, 0.5, 0.0654], ["N", 0.6667, 0.8333, 0.0654], ["N", 0.5, 0.0, 0.0654], ["N", 0.6667, 0.3333, 0.0654], ["N", 0.8333, 0.6667, 0.0654], ["N", 0.8333, 0.1667, 0.0654], ["Ga", 0.0, 0.5, 0.1049], ["Ga", 0.1667, 0.8333, 0.1049], ["Ga", 0.0, 0.0, 0.1049], ["Ga", 0.1667, 0.3333, 0.1049], ["Ga", 0.3333, 0.6667, 0.1049], ["Ga", 0.3333, 0.1667, 0.1049], ["Ga", 0.5, 0.5, 0.1049], ["Ga", 0.6667, 0.8333, 0.1049], ["Ga", 0.5, 0.0, 0.1049], ["Ga", 0.6667, 0.3333, 0.1049], ["Ga", 0.8333, 0.6667, 0.1049], ["Ga", 0.8333, 0.1667, 0.1049], ["N", 0.1667, 0.6667, 0.1178], ["N", 0.3333, 1.0, 0.1178], ["N", 0.1667, 0.1667, 0.1178], ["N", 0.3333, 0.5, 0.1178], ["N", 0.5, 0.8333, 0.1178], ["N", 0.5, 0.3333, 0.1178], ["N", 0.6667, 0.6667, 0.1178], ["N", 0.8333, 1.0, 0.1178], ["N", 0.6667, 0.1667, 0.1178], ["N", 0.8333, 0.5, 0.1178], ["N", 0.0, 0.8333, 0.1178], ["N", 1.0, 0.3333, 0.1178], ["Ga", 0.1667, 0.6667, 0.1573], ["Ga", 0.3333, 1.0, 0.1573], ["Ga", 0.1667, 0.1667, 0.1573], ["Ga", 0.3333, 0.5, 0.1573], ["Ga", 0.5, 0.8333, 0.1573], ["Ga", 0.5, 0.3333, 0.1573], ["Ga", 0.6667, 0.6667, 0.1573], ["Ga", 0.8333, 1.0, 0.1573], ["Ga", 0.6667, 0.1667, 0.1573], ["Ga", 0.8333, 0.5, 0.1573], ["Ga", 0.0, 0.8333, 0.1573], ["Ga", 1.0, 0.3333, 0.1573], ["N", 0.0, 0.5, 0.1702], ["N", 0.1667, 0.8333, 0.1702], ["N", 0.0, 0.0, 0.1702], ["N", 0.1667, 0.3333, 0.1702], ["N", 0.3333, 0.6667, 0.1702], ["N", 0.3333, 0.1667, 0.1702], ["N", 0.5, 0.5, 0.1702], ["N", 0.6667, 0.8333, 0.1702], ["N", 0.5, 0.0, 0.1702], ["N", 0.6667, 0.3333, 0.1702], ["N", 0.8333, 0.6667, 0.1702], ["N", 0.8333, 0.1667, 0.1702], ["Ga", 0.0, 0.5, 0.2097], ["Ga", 0.1667, 0.8333, 0.2097], ["Ga", 0.0, 0.0, 0.2097], ["Ga", 0.1667, 0.3333, 0.2097], ["Ga", 0.3333, 0.6667, 0.2097], ["Ga", 0.3333, 0.1667, 0.2097], ["Ga", 0.5, 0.5, 0.2097], ["Ga", 0.6667, 0.8333, 0.2097], ["Ga", 0.5, 0.0, 0.2097], ["Ga", 0.6667, 0.3333, 0.2097], ["Ga", 0.8333, 0.6667, 0.2097], ["Ga", 0.8333, 0.1667, 0.2097], ["N", 0.1667, 0.6667, 0.2227], ["N", 0.3333, 1.0, 0.2227], ["N", 0.1667, 0.1667, 0.2227], ["N", 0.3333, 0.5, 0.2227], ["N", 0.5, 0.8333, 0.2227], ["N", 0.5, 0.3333, 0.2227], ["N", 0.6667, 0.6667, 0.2227], ["N", 0.8333, 1.0, 0.2227], ["N", 0.6667, 0.1667, 0.2227], ["N", 0.8333, 0.5, 0.2227], ["N", 0.0, 0.8333, 0.2227], ["N", 1.0, 0.3333, 0.2227], ["H", 0.3333, 1.0, 0.2433], ["H", 0.1667, 0.1667, 0.2433], ["H", 0.3333, 0.5, 0.2433], ["H", 0.5, 0.8333, 0.2433], ["H", 0.6667, 0.6667, 0.2433], ["H", 0.6667, 0.1667, 0.2433], ["H", 0.8333, 0.5, 0.2433], ["H", 0.0, 0.8333, 0.2433], ["H", 1.0, 0.3333, 0.2433], ["O", 0.4754, 0.2636, 0.8664], ["O", 0.6156, 0.6446, 0.7101], ["O", 0.9862, 0.6922, 0.6449], ["Nb", 0.4429, 0.9456, 0.7426], ["B", 0.7359, 0.6447, 0.7041], ["Nb", 0.5316, 0.5586, 0.925], ["O", 0.8317, 0.8631, 0.6461], ["O", 0.9955, 0.6232, 0.695], ["Nb", 0.4188, 0.5057, 0.7078], ["O", 0.0233, 0.5093, 0.6043], ["O", 0.971, 0.9948, 0.9637], ["O", 0.9577, 0.5549, 0.7989], ["Nb", 0.3186, 0.1476, 0.7311], ["B", 0.9945, 0.1059, 0.7818], ["O", 0.2225, 0.8675, 0.694], ["O", 0.3002, 0.8175, 0.8502], ["O", 0.1331, 0.0168, 0.6471], ["Nb", 0.1238, 0.692, 0.7796], ["O", 0.5068, 0.7496, 0.8516], ["O", 0.004, 0.5612, 0.8528], ["O", 0.7068, 0.0081, 0.831], ["O", 0.6517, 0.482, 0.9268], ["O", 0.0788, 0.8141, 0.8776], ["O", 0.851, 0.0438, 0.7817], ["Nb", 0.3815, 0.5465, 0.8613], ["O", 0.4502, 0.0482, 0.6511], ["O", 0.1857, 0.3704, 0.9634], ["B", 0.2253, 0.3552, 0.9388], ["B", 0.5135, 0.0478, 0.6264], ["Nb", 0.5366, 0.3861, 0.6236], ["O", 0.5119, 0.5077, 0.6025], ["O", 0.0365, 0.0132, 0.6027], ["O", 0.3245, 0.5152, 0.6756], ["O", 0.1692, 0.8541, 0.7967], ["O", 0.7359, 0.0507, 0.9217], ["O", 0.1571, 0.2243, 0.9259], ["Nb", 0.6884, 0.1712, 0.9422], ["Nb", 0.1739, 0.6758, 0.6218], ["Nb", 0.859, 0.5337, 0.666], ["O", 0.5624, 0.8765, 0.6615], ["O", 0.1909, 0.5581, 0.7864], ["O", 0.2703, 0.126, 0.9638], ["Nb", 0.7888, 0.923, 0.9348], ["O", 0.6142, 0.0208, 0.7588], ["B", 0.7157, 0.4861, 0.9513], ["O", 0.8657, 0.7666, 0.7069], ["O", 0.2087, 0.9926, 0.9098], ["O", 0.3812, 0.2958, 0.6481], ["O", 0.3511, 0.5098, 0.8233], ["O", 0.6658, 0.8662, 0.6043], ["O", 0.6197, 0.3116, 0.6021], ["O", 0.2509, 0.5831, 0.8759], ["O", 0.2826, 0.7561, 0.6539], ["Nb", 0.1298, 0.0533, 0.9376], ["O", 0.5462, 0.0608, 0.8652], ["O", 0.0347, 0.7171, 0.7478], ["O", 0.1464, 0.4961, 0.6446], ["Nb", 0.9752, 0.3075, 0.6295], ["O", 0.6937, 0.8785, 0.9672], ["O", 0.6507, 0.7542, 0.92], ["O", 0.7308, 0.5263, 0.6946], ["O", 0.3152, 0.6857, 0.6016], ["O", 0.516, 0.5506, 0.885], ["O", 0.7681, 0.2533, 0.8012], ["O", 0.3501, 0.0381, 0.7624], ["Nb", 0.1783, 0.3992, 0.8032], ["O", 0.3291, 0.4596, 0.9239], ["Nb", 0.1596, 0.6808, 0.9486], ["Nb", 0.9652, 0.8481, 0.6272], ["O", 0.512, 0.5453, 0.9629], ["O", 0.3081, 0.2265, 0.7645], ["O", 0.8646, 0.241, 0.5998], ["O", 0.1444, 0.8304, 0.9627], ["O", 0.6503, 0.0846, 0.6278], ["O", 0.3794, 0.3174, 0.711], ["Nb", 0.3004, 0.2041, 0.8502], ["Nb", 0.8703, 0.4125, 0.8276], ["O", 0.8761, 0.3845, 0.6544], ["O", 0.2742, 0.3437, 0.8651], ["O", 0.3316, 0.2105, 0.6017], ["O", 0.7964, 0.6106, 0.9635], ["O", 0.464, 0.8684, 0.7095], ["Nb", 0.2458, 0.0758, 0.7918], ["O", 0.6857, 0.3555, 0.962], ["O", 0.8171, 0.2756, 0.8584], ["O", 0.0384, 0.3675, 0.8253], ["O", 0.1402, 0.0042, 0.7232], ["O", 0.4405, 0.0029, 0.6033], ["O", 0.8512, 0.7267, 0.6009], ["O", 0.4421, 0.0893, 0.7163], ["O", 0.5331, 0.0537, 0.962], ["Nb", 0.0474, 0.7921, 0.7138], ["O", 0.1477, 0.2982, 0.6555], ["O", 0.0719, 0.2478, 0.7779], ["O", 0.1404, 0.8088, 0.6034], ["O", 0.4942, 0.9367, 0.8044], ["O", 0.2354, 0.2361, 0.8154], ["B", 0.2133, 0.4419, 0.6593], ["O", 0.3508, 0.0994, 0.8223], ["Nb", 0.2015, 0.1859, 0.6301], ["Nb", 0.7046, 0.0659, 0.7958], ["Nb", 0.6483, 0.2534, 0.8711], ["O", 0.6953, 0.5003, 0.6442], ["O", 0.1484, 0.6744, 0.9116], ["Nb", 0.5034, 0.907, 0.841], ["O", 0.2995, 0.781, 0.7564], ["O", 0.0152, 0.5231, 0.9637], ["O", 0.7146, 0.4101, 0.8414], ["O", 0.6778, 0.2624, 0.909], ["O", 0.0532, 0.0239, 0.7859], ["O", 0.8872, 0.1305, 0.6454], ["O", 0.9486, 0.948, 0.9161], ["B", 0.143, 0.9492, 0.8852], ["Nb", 0.3909, 0.901, 0.6769], ["O", 0.3221, 0.6998, 0.9633], ["Nb", 0.1517, 0.6909, 0.8717], ["Nb", 0.7081, 0.9529, 0.6379], ["O", 0.3403, 0.5331, 0.7347], ["O", 0.1293, 0.2964, 0.6054], ["O", 0.1541, 0.0465, 0.8667], ["O", 0.8337, 0.214, 0.9652]]}, "structure_after_r2scan": {"lattice_angstrom": [[9.567, 5.524, 0.0], [-9.567, 5.524, 0.0], [0.0, 0.0, 49.53]], "sites_fractional": [["Ga", 0.0006, 0.4965, 0.5671], ["Ga", 0.1646, 0.831, 0.5667], ["Ga", 0.0042, 0.9995, 0.5665], ["Ga", 0.1621, 0.3267, 0.5673], ["Ga", 0.3329, 0.6665, 0.5653], ["Ga", 0.3328, 0.1675, 0.5651], ["Ga", 0.5005, 0.5001, 0.5653], ["Ga", 0.667, 0.8337, 0.5671], ["Ga", 0.4949, 0.9995, 0.5688], ["Ga", 0.663, 0.3287, 0.5658], ["Ga", 0.8341, 0.6689, 0.5653], ["Ga", 0.8339, 0.1689, 0.5641], ["N", 0.1649, 0.6653, 0.5532], ["N", 0.3301, 0.9985, 0.5538], ["N", 0.166, 0.1662, 0.5527], ["N", 0.3303, 0.4968, 0.5545], ["N", 0.5006, 0.8354, 0.5544], ["N", 0.4998, 0.3338, 0.5523], ["N", 0.6662, 0.668, 0.5533], ["N", 0.8357, 0.0002, 0.5543], ["N", 0.6623, 0.1619, 0.5536], ["N", 0.8329, 0.4981, 0.5548], ["N", 0.0018, 0.8336, 0.5526], ["N", 0.0032, 0.335, 0.5524], ["Ga", 0.166, 0.6666, 0.5141], ["Ga", 0.3328, 0.9995, 0.5144], ["Ga", 0.1664, 0.1668, 0.5139], ["Ga", 0.3322, 0.4989, 0.5144], ["Ga", 0.5005, 0.8345, 0.5146], ["Ga", 0.4999, 0.3334, 0.5136], ["Ga", 0.6667, 0.6672, 0.514], ["Ga", 0.8341, 0.9997, 0.5144], ["Ga", 0.6651, 0.1654, 0.5142], ["Ga", 0.8337, 0.4997, 0.5146], ["Ga", 0.0011, 0.834, 0.5138], ["Ga", 0.0015, 0.3345, 0.5137], ["N", 0.0, 0.5, 0.5011], ["N", 0.1667, 0.8333, 0.5011], ["N", 0.0, 0.0, 0.5011], ["N", 0.1667, 0.3333, 0.5011], ["N", 0.3333, 0.6667, 0.5011], ["N", 0.3333, 0.1667, 0.5011], ["N", 0.5, 0.5, 0.5011], ["N", 0.6667, 0.8333, 0.5011], ["N", 0.5, 0.0, 0.5011], ["N", 0.6667, 0.3333, 0.5011], ["N", 0.8333, 0.6667, 0.5011], ["N", 0.8333, 0.1667, 0.5011], ["Ga", 0.0, 0.5, 0.4616], ["Ga", 0.1667, 0.8333, 0.4616], ["Ga", 0.0, 0.0, 0.4616], ["Ga", 0.1667, 0.3333, 0.4616], ["Ga", 0.3333, 0.6667, 0.4616], ["Ga", 0.3333, 0.1667, 0.4616], ["Ga", 0.5, 0.5, 0.4616], ["Ga", 0.6667, 0.8333, 0.4616], ["Ga", 0.5, 0.0, 0.4616], ["Ga", 0.6667, 0.3333, 0.4616], ["Ga", 0.8333, 0.6667, 0.4616], ["Ga", 0.8333, 0.1667, 0.4616], ["N", 0.1667, 0.6667, 0.4487], ["N", 0.3333, 1.0, 0.4487], ["N", 0.1667, 0.1667, 0.4487], ["N", 0.3333, 0.5, 0.4487], ["N", 0.5, 0.8333, 0.4487], ["N", 0.5, 0.3333, 0.4487], ["N", 0.6667, 0.6667, 0.4487], ["N", 0.8333, 1.0, 0.4487], ["N", 0.6667, 0.1667, 0.4487], ["N", 0.8333, 0.5, 0.4487], ["N", 0.0, 0.8333, 0.4487], ["N", 1.0, 0.3333, 0.4487], ["Ga", 0.1667, 0.6667, 0.4092], ["Ga", 0.3333, 1.0, 0.4092], ["Ga", 0.1667, 0.1667, 0.4092], ["Ga", 0.3333, 0.5, 0.4092], ["Ga", 0.5, 0.8333, 0.4092], ["Ga", 0.5, 0.3333, 0.4092], ["Ga", 0.6667, 0.6667, 0.4092], ["Ga", 0.8333, 1.0, 0.4092], ["Ga", 0.6667, 0.1667, 0.4092], ["Ga", 0.8333, 0.5, 0.4092], ["Ga", 0.0, 0.8333, 0.4092], ["Ga", 1.0, 0.3333, 0.4092], ["N", 0.0, 0.5, 0.3962], ["N", 0.1667, 0.8333, 0.3962], ["N", 0.0, 0.0, 0.3962], ["N", 0.1667, 0.3333, 0.3962], ["N", 0.3333, 0.6667, 0.3962], ["N", 0.3333, 0.1667, 0.3962], ["N", 0.5, 0.5, 0.3962], ["N", 0.6667, 0.8333, 0.3962], ["N", 0.5, 0.0, 0.3962], ["N", 0.6667, 0.3333, 0.3962], ["N", 0.8333, 0.6667, 0.3962], ["N", 0.8333, 0.1667, 0.3962], ["Ga", 0.0, 0.5, 0.3567], ["Ga", 0.1667, 0.8333, 0.3567], ["Ga", 0.0, 0.0, 0.3567], ["Ga", 0.1667, 0.3333, 0.3567], ["Ga", 0.3333, 0.6667, 0.3567], ["Ga", 0.3333, 0.1667, 0.3567], ["Ga", 0.5, 0.5, 0.3567], ["Ga", 0.6667, 0.8333, 0.3567], ["Ga", 0.5, 0.0, 0.3567], ["Ga", 0.6667, 0.3333, 0.3567], ["Ga", 0.8333, 0.6667, 0.3567], ["Ga", 0.8333, 0.1667, 0.3567], ["N", 0.1667, 0.6667, 0.3438], ["N", 0.3333, 1.0, 0.3438], ["N", 0.1667, 0.1667, 0.3438], ["N", 0.3333, 0.5, 0.3438], ["N", 0.5, 0.8333, 0.3438], ["N", 0.5, 0.3333, 0.3438], ["N", 0.6667, 0.6667, 0.3438], ["N", 0.8333, 1.0, 0.3438], ["N", 0.6667, 0.1667, 0.3438], ["N", 0.8333, 0.5, 0.3438], ["N", 0.0, 0.8333, 0.3438], ["N", 1.0, 0.3333, 0.3438], ["H", 0.3333, 1.0, 0.3232], ["H", 0.1667, 0.1667, 0.3232], ["H", 0.3333, 0.5, 0.3232], ["H", 0.5, 0.8333, 0.3232], ["H", 0.6667, 0.6667, 0.3232], ["H", 0.6667, 0.1667, 0.3232], ["H", 0.8333, 0.5, 0.3232], ["H", 0.0, 0.8333, 0.3232], ["H", 1.0, 0.3333, 0.3232], ["Ga", 0.0003, 0.4987, 0.0012], ["Ga", 0.1643, 0.835, 0.9999], ["Ga", 0.9953, 0.9992, 0.0004], ["Ga", 0.1694, 0.3347, 0.999], ["Ga", 0.3357, 0.6688, 0.0009], ["Ga", 0.3276, 0.1621, 0.999], ["Ga", 0.5012, 0.5035, 0.9988], ["Ga", 0.6697, 0.8337, 0.0027], ["Ga", 0.5034, 0.0022, 0.9995], ["Ga", 0.6695, 0.3337, 0.0005], ["Ga", 0.83, 0.6585, 0.9993], ["Ga", 0.8367, 0.1707, 0.0021], ["N", 0.1672, 0.6691, 0.0133], ["N", 0.3347, 0.9989, 0.0122], ["N", 0.1644, 0.1662, 0.0128], ["N", 0.3352, 0.5018, 0.0127], ["N", 0.5018, 0.8361, 0.013], ["N", 0.4978, 0.3315, 0.011], ["N", 0.6682, 0.6649, 0.0135], ["N", 0.8346, 0.0043, 0.0144], ["N", 0.667, 0.1677, 0.0136], ["N", 0.8346, 0.4971, 0.014], ["N", 0.9956, 0.8303, 0.0122], ["N", 0.0054, 0.3358, 0.0134], ["Ga", 0.1667, 0.6673, 0.0524], ["Ga", 0.3337, 0.9999, 0.052], ["Ga", 0.1663, 0.167, 0.0521], ["Ga", 0.3336, 0.5, 0.0521], ["Ga", 0.4999, 0.8341, 0.0525], ["Ga", 0.4993, 0.3331, 0.0515], ["Ga", 0.6669, 0.6657, 0.0525], ["Ga", 0.8341, 0.001, 0.0531], ["Ga", 0.6664, 0.1668, 0.0527], ["Ga", 0.8337, 0.4999, 0.0528], ["Ga", 0.9989, 0.8324, 0.052], ["Ga", 0.0016, 0.3341, 0.0526], ["N", 0.0, 0.5, 0.0654], ["N", 0.1667, 0.8333, 0.0654], ["N", 0.0, 0.0, 0.0654], ["N", 0.1667, 0.3333, 0.0654], ["N", 0.3333, 0.6667, 0.0654], ["N", 0.3333, 0.1667, 0.0654], ["N", 0.5, 0.5, 0.0654], ["N", 0.6667, 0.8333, 0.0654], ["N", 0.5, 0.0, 0.0654], ["N", 0.6667, 0.3333, 0.0654], ["N", 0.8333, 0.6667, 0.0654], ["N", 0.8333, 0.1667, 0.0654], ["Ga", 0.0, 0.5, 0.1049], ["Ga", 0.1667, 0.8333, 0.1049], ["Ga", 0.0, 0.0, 0.1049], ["Ga", 0.1667, 0.3333, 0.1049], ["Ga", 0.3333, 0.6667, 0.1049], ["Ga", 0.3333, 0.1667, 0.1049], ["Ga", 0.5, 0.5, 0.1049], ["Ga", 0.6667, 0.8333, 0.1049], ["Ga", 0.5, 0.0, 0.1049], ["Ga", 0.6667, 0.3333, 0.1049], ["Ga", 0.8333, 0.6667, 0.1049], ["Ga", 0.8333, 0.1667, 0.1049], ["N", 0.1667, 0.6667, 0.1178], ["N", 0.3333, 1.0, 0.1178], ["N", 0.1667, 0.1667, 0.1178], ["N", 0.3333, 0.5, 0.1178], ["N", 0.5, 0.8333, 0.1178], ["N", 0.5, 0.3333, 0.1178], ["N", 0.6667, 0.6667, 0.1178], ["N", 0.8333, 1.0, 0.1178], ["N", 0.6667, 0.1667, 0.1178], ["N", 0.8333, 0.5, 0.1178], ["N", 0.0, 0.8333, 0.1178], ["N", 1.0, 0.3333, 0.1178], ["Ga", 0.1667, 0.6667, 0.1573], ["Ga", 0.3333, 1.0, 0.1573], ["Ga", 0.1667, 0.1667, 0.1573], ["Ga", 0.3333, 0.5, 0.1573], ["Ga", 0.5, 0.8333, 0.1573], ["Ga", 0.5, 0.3333, 0.1573], ["Ga", 0.6667, 0.6667, 0.1573], ["Ga", 0.8333, 1.0, 0.1573], ["Ga", 0.6667, 0.1667, 0.1573], ["Ga", 0.8333, 0.5, 0.1573], ["Ga", 0.0, 0.8333, 0.1573], ["Ga", 1.0, 0.3333, 0.1573], ["N", 0.0, 0.5, 0.1702], ["N", 0.1667, 0.8333, 0.1702], ["N", 0.0, 0.0, 0.1702], ["N", 0.1667, 0.3333, 0.1702], ["N", 0.3333, 0.6667, 0.1702], ["N", 0.3333, 0.1667, 0.1702], ["N", 0.5, 0.5, 0.1702], ["N", 0.6667, 0.8333, 0.1702], ["N", 0.5, 0.0, 0.1702], ["N", 0.6667, 0.3333, 0.1702], ["N", 0.8333, 0.6667, 0.1702], ["N", 0.8333, 0.1667, 0.1702], ["Ga", 0.0, 0.5, 0.2097], ["Ga", 0.1667, 0.8333, 0.2097], ["Ga", 0.0, 0.0, 0.2097], ["Ga", 0.1667, 0.3333, 0.2097], ["Ga", 0.3333, 0.6667, 0.2097], ["Ga", 0.3333, 0.1667, 0.2097], ["Ga", 0.5, 0.5, 0.2097], ["Ga", 0.6667, 0.8333, 0.2097], ["Ga", 0.5, 0.0, 0.2097], ["Ga", 0.6667, 0.3333, 0.2097], ["Ga", 0.8333, 0.6667, 0.2097], ["Ga", 0.8333, 0.1667, 0.2097], ["N", 0.1667, 0.6667, 0.2227], ["N", 0.3333, 1.0, 0.2227], ["N", 0.1667, 0.1667, 0.2227], ["N", 0.3333, 0.5, 0.2227], ["N", 0.5, 0.8333, 0.2227], ["N", 0.5, 0.3333, 0.2227], ["N", 0.6667, 0.6667, 0.2227], ["N", 0.8333, 1.0, 0.2227], ["N", 0.6667, 0.1667, 0.2227], ["N", 0.8333, 0.5, 0.2227], ["N", 0.0, 0.8333, 0.2227], ["N", 1.0, 0.3333, 0.2227], ["H", 0.3333, 1.0, 0.2433], ["H", 0.1667, 0.1667, 0.2433], ["H", 0.3333, 0.5, 0.2433], ["H", 0.5, 0.8333, 0.2433], ["H", 0.6667, 0.6667, 0.2433], ["H", 0.6667, 0.1667, 0.2433], ["H", 0.8333, 0.5, 0.2433], ["H", 0.0, 0.8333, 0.2433], ["H", 1.0, 0.3333, 0.2433], ["O", 0.4876, 0.215, 0.8636], ["O", 0.6102, 0.5696, 0.7102], ["O", 0.9851, 0.6699, 0.646], ["Nb", 0.4525, 0.891, 0.7416], ["B", 0.7332, 0.5731, 0.7048], ["Nb", 0.5343, 0.5363, 0.9242], ["O", 0.8389, 0.8421, 0.647], ["O", 0.9961, 0.5599, 0.692], ["Nb", 0.4125, 0.4407, 0.7063], ["O", 0.0264, 0.4954, 0.6045], ["O", 0.9711, 0.9823, 0.9634], ["O", 0.9814, 0.5126, 0.801], ["Nb", 0.3092, 0.0804, 0.7263], ["B", 0.9926, 0.0449, 0.7824], ["O", 0.2361, 0.7811, 0.7027], ["O", 0.3105, 0.7764, 0.85], ["O", 0.1403, 0.9988, 0.647], ["Nb", 0.1384, 0.6393, 0.7792], ["O", 0.5141, 0.7056, 0.8504], ["O", 0.0109, 0.5163, 0.8547], ["O", 0.7176, 0.9665, 0.8311], ["O", 0.6616, 0.4685, 0.9267], ["O", 0.0924, 0.7761, 0.8785], ["O", 0.8484, 0.976, 0.7819], ["Nb", 0.3887, 0.5019, 0.8594], ["O", 0.4623, 0.0206, 0.6532], ["O", 0.1853, 0.3506, 0.9626], ["B", 0.2253, 0.3312, 0.9382], ["B", 0.5169, 0.0244, 0.6274], ["Nb", 0.5353, 0.3757, 0.6233], ["O", 0.5114, 0.4989, 0.6026], ["O", 0.0413, 0.9997, 0.6032], ["O", 0.317, 0.483, 0.6778], ["O", 0.1809, 0.8093, 0.7936], ["O", 0.741, 0.0323, 0.923], ["O", 0.1545, 0.199, 0.9256], ["Nb", 0.6953, 0.1569, 0.9423], ["Nb", 0.1759, 0.6607, 0.6231], ["Nb", 0.8518, 0.4948, 0.6645], ["O", 0.5669, 0.8493, 0.6612], ["O", 0.1955, 0.4967, 0.7835], ["O", 0.2692, 0.1112, 0.9638], ["Nb", 0.7894, 0.8992, 0.9347], ["O", 0.6227, 0.9842, 0.7587], ["B", 0.7227, 0.4755, 0.9515], ["O", 0.863, 0.691, 0.7073], ["O", 0.2078, 0.9667, 0.9096], ["O", 0.3804, 0.2829, 0.6479], ["O", 0.3621, 0.4637, 0.8215], ["O", 0.6733, 0.8405, 0.6042], ["O", 0.6228, 0.3047, 0.6021], ["O", 0.2578, 0.5375, 0.8739], ["O", 0.2821, 0.7466, 0.6545], ["Nb", 0.1296, 0.029, 0.9374], ["O", 0.5611, 0.017, 0.8667], ["O", 0.0409, 0.6406, 0.7475], ["O", 0.1458, 0.4771, 0.6456], ["Nb", 0.9777, 0.2875, 0.6281], ["O", 0.6929, 0.8528, 0.9668], ["O", 0.6467, 0.7327, 0.9192], ["O", 0.727, 0.4527, 0.6948], ["O", 0.3173, 0.6742, 0.6024], ["O", 0.5222, 0.5142, 0.8846], ["O", 0.7893, 0.2087, 0.8012], ["O", 0.3546, 0.9862, 0.7576], ["Nb", 0.1877, 0.3448, 0.802], ["O", 0.3319, 0.4324, 0.9233], ["Nb", 0.1661, 0.6701, 0.9482], ["Nb", 0.9725, 0.8272, 0.628], ["O", 0.5158, 0.5266, 0.9623], ["O", 0.2922, 0.1588, 0.7593], ["O", 0.8623, 0.2248, 0.5993], ["O", 0.1464, 0.8202, 0.9618], ["O", 0.6521, 0.0536, 0.627], ["O", 0.3683, 0.2501, 0.7067], ["Nb", 0.3159, 0.1592, 0.847], ["Nb", 0.8896, 0.3651, 0.8283], ["O", 0.8645, 0.3479, 0.6512], ["O", 0.2906, 0.2976, 0.8627], ["O", 0.3348, 0.2015, 0.6017], ["O", 0.8009, 0.6015, 0.9637], ["O", 0.4895, 0.821, 0.7097], ["Nb", 0.251, 0.0217, 0.7887], ["O", 0.6931, 0.3455, 0.9625], ["O", 0.8321, 0.2287, 0.8593], ["O", 0.0586, 0.3262, 0.8262], ["O", 0.1339, 0.9367, 0.7185], ["O", 0.4427, 0.9943, 0.6043], ["O", 0.8565, 0.7123, 0.6012], ["O", 0.4375, 0.0203, 0.7103], ["O", 0.5386, 0.042, 0.9621], ["Nb", 0.0543, 0.7191, 0.7136], ["O", 0.144, 0.2753, 0.6551], ["O", 0.0638, 0.1867, 0.7794], ["O", 0.1417, 0.7945, 0.6043], ["O", 0.5063, 0.8971, 0.8045], ["O", 0.2492, 0.19, 0.8121], ["B", 0.2097, 0.4187, 0.6603], ["O", 0.3667, 0.0569, 0.8182], ["Nb", 0.2002, 0.167, 0.6298], ["Nb", 0.7147, 0.0195, 0.7955], ["Nb", 0.6627, 0.2116, 0.8706], ["O", 0.6916, 0.4871, 0.6449], ["O", 0.1722, 0.6447, 0.9117], ["Nb", 0.5151, 0.8663, 0.8411], ["O", 0.3233, 0.7318, 0.7588], ["O", 0.0208, 0.5157, 0.9638], ["O", 0.7283, 0.3594, 0.8406], ["O", 0.689, 0.2427, 0.9085], ["O", 0.0566, 0.967, 0.7863], ["O", 0.8924, 0.1058, 0.6428], ["O", 0.9474, 0.9143, 0.9169], ["B", 0.1535, 0.9132, 0.8846], ["Nb", 0.4149, 0.8732, 0.6791], ["O", 0.326, 0.6912, 0.964], ["Nb", 0.1632, 0.6513, 0.8719], ["Nb", 0.7159, 0.9279, 0.6372], ["O", 0.3418, 0.4552, 0.7357], ["O", 0.1315, 0.2849, 0.6046], ["O", 0.1706, 0.0031, 0.8638], ["O", 0.841, 0.2046, 0.9653]]}, "definitions": "The barrier for holes is the channel's valence edge less the insulator's, and that for electrons is the insulator's conduction edge less the channel's. By our own rule, the glass's valence edge passes over one filled level for every 20 anions, which in oxides usually puts it 0.2 to 0.7 eV under the highest, and with nitrogen can put it further. Its conduction edge passes over up to as many empty levels that are spread over fewer than ten atoms.", "run_times": ["r²SCAN and HSE06 on the channel's crystal (4 atoms): 11 s on 16 vCPUs (Intel Xeon).", "melt, quench and vibrations of the glass with PET-MAD, 6 runs (99 atoms): 1,701 to 2,218 s each on 4 vCPUs (AMD EPYC).", "r²SCAN relaxation of the glass in the DFT code, 6 runs (99 atoms): 185 to 452 s each on 16 vCPUs (AMD EPYC, Intel Xeon).", "levels of the glass in the DFT code, once with HSE06 and twice with dielectric-dependent PBE0, 6 runs (99 atoms): 389 to 555 s each on 16 vCPUs (Intel Xeon).", "melt and quench of the insulator on the channel with PET-MAD, 10 runs (289 atoms): 1,001 to 1,635 s each on 16 vCPUs (AMD EPYC, Intel Xeon).", "r²SCAN relaxation of the stack in the DFT code, 10 runs (379 atoms): 459 to 835 s each on 16 vCPUs (AMD EPYC, Intel Xeon)."]}